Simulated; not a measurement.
{"series": "Al(CH2CHCH2)(C2H5)* → Al(CH2CHCH2)* + C2H5*, on the clean faces of conductors", "what_changes": "the face", "about": "These values are gathered from the members' own records, and the series may have further members that aren't given here. A pair of members is compared in the methods that have both. The methods disagree on it if two put it in opposite orders, each by more than any stated margin, and it's otherwise too close to tell if one is within that margin. Signs are counted likewise. A percentage is null where the mean size is within the margin. Agreement between methods doesn't show that they're right.", "quantities": [{"quantity": "the reaction's energy, in eV", "methods_and_checks": ["Plane-wave PAW DFT. rev-vdW-DF2 made the structures and vibrations, from starts that learned potentials proposed, and r²SCAN+rVV10, optB88-vdW and RPBE are single points on those structures. optB88-vdW is close kin to rev-vdW-DF2, so their agreement shows little, and RPBE has no dispersion, so it binds large fragments too weakly. A star marks what is adsorbed. Each fragment is alone in its cell on a clean face, where a film that grows is crowded and rough. Energies are electronic, with no zero-point energy unless they say so. Against 9 binding energies of H, O and small molecules on Ru, Rh and Ir, derived from measurements, the mean absolute error was 0.33 eV (29% of the mean size) in rev-vdW-DF2, 0.49 (43%) in r²SCAN+rVV10, 0.33 (29%) in optB88-vdW and 0.29 (25%) in RPBE. In rev-vdW-DF2, all of them were too strong. RPBE's error is mostly that of NH₃ and two alkanes, which it binds too weakly or not at all. In rev-vdW-DF2, 7 differences between them of over 0.2 eV (0.61 on average) were 25% off, and 100% had the right sign. So rev-vdW-DF2 missed our pass mark (0.2 eV and 25%, with differences under 50% off and 85% right in sign). Trends between faces are barely tested. No measured case had a halogen, a precursor or a large ligand, or was on Mo or a compound. In all 26 whole reactions that were checked against tabulated enthalpies (of metal halides, carbonyls and RuO₄), all four methods put the way from the gaseous precursor to the film too far uphill, by a mean 1.6 to 1.9 eV a molecule (47% to 57% of the mean size). Their spread doesn't show this error, and how it's shared among the steps is unknown."], "members": [{"member": "CoAl(110)", "rev-vdW-DF2": 0.18, "r²SCAN+rVV10": 0.0, "optB88-vdW": 0.33, "RPBE": 0.51}, {"member": "IrAl(110)", "rev-vdW-DF2": 0.37, "r²SCAN+rVV10": 0.42, "optB88-vdW": 0.4, "RPBE": 0.5}, {"member": "NiAl(100)", "rev-vdW-DF2": -0.17, "r²SCAN+rVV10": -0.18, "optB88-vdW": -0.16, "RPBE": 0.06}, {"member": "NiAl(110)", "rev-vdW-DF2": 0.54, "r²SCAN+rVV10": 0.58, "optB88-vdW": 0.53, "RPBE": 0.41}, {"member": "Ni₂Al₃(10-11)", "rev-vdW-DF2": -0.16, "r²SCAN+rVV10": -0.05, "optB88-vdW": -0.18, "RPBE": -0.17}, {"member": "RhAl(110)", "rev-vdW-DF2": 0.58, "r²SCAN+rVV10": 0.69, "optB88-vdW": 0.48, "RPBE": 0.38}], "agreement": {"margin": 0.05, "all methods but RPBE": {"on_each_member's_sign": {"agree": 4, "disagree": 0, "too_close_to_tell": 2}, "on_each_pair's_order": {"agree": 12, "disagree": 0, "too_close_to_tell": 3}}, "all methods": {"on_each_member's_sign": {"agree": 3, "disagree": 1, "too_close_to_tell": 2}, "on_each_pair's_order": {"agree": 7, "disagree": 5, "too_close_to_tell": 3}}, "r²SCAN+rVV10 against rev-vdW-DF2": {"on_each_member's_sign": {"agree": 4, "disagree": 0, "too_close_to_tell": 2}, "on_each_pair's_order": {"agree": 12, "disagree": 0, "too_close_to_tell": 3}, "mean_difference": 0.02, "mean_absolute_difference_as_percent_of_the_mean_size": 25.0, "mean_absolute_difference_in_changes_between_members_as_percent_of_their_mean_size": 30.1}, "optB88-vdW against rev-vdW-DF2": {"on_each_member's_sign": {"agree": 6, "disagree": 0}, "on_each_pair's_order": {"agree": 13, "disagree": 0, "too_close_to_tell": 2}, "mean_difference": 0.01, "mean_absolute_difference_as_percent_of_the_mean_size": 16.0, "mean_absolute_difference_in_changes_between_members_as_percent_of_their_mean_size": 23.5}, "RPBE against rev-vdW-DF2": {"on_each_member's_sign": {"agree": 5, "disagree": 1}, "on_each_pair's_order": {"agree": 8, "disagree": 4, "too_close_to_tell": 3}, "mean_difference": 0.0583, "mean_absolute_difference_as_percent_of_the_mean_size": 51.5, "mean_absolute_difference_in_changes_between_members_as_percent_of_their_mean_size": 64.1}}}, {"quantity": "the barrier, as the rise from the reactants to the highest of them, the top and the products, in eV", "methods_and_checks": ["Plane-wave PAW DFT. rev-vdW-DF2 made the structures and vibrations, from starts that learned potentials proposed, and r²SCAN+rVV10, optB88-vdW and RPBE are single points on those structures. optB88-vdW is close kin to rev-vdW-DF2, so their agreement shows little, and RPBE has no dispersion, so it binds large fragments too weakly. A star marks what is adsorbed. Each fragment is alone in its cell on a clean face, where a film that grows is crowded and rough. Energies are electronic, with no zero-point energy unless they say so. Against 15 barriers of small molecules on Ru, Rh, Ir and NiAl, derived from measurements (three are those of functionals that match molecular beams, one of them RPBE), the mean absolute error was 0.41 eV (46% of the mean size) in rev-vdW-DF2, 0.50 (55%) in r²SCAN+rVV10, 0.35 (39%) in optB88-vdW and 0.16 (18%) in RPBE. On average rev-vdW-DF2 put the 7 from the gas 0.56 eV (77%) too low, the 5 splittings on the surface 0.29 eV (31%) too low and the 3 recombinations 0.28 eV (22%) too high. In rev-vdW-DF2, 29 differences between them of over 0.2 eV (0.87 on average) were 58% off, and 86% had the right sign. So rev-vdW-DF2 missed our pass mark (0.2 eV and 25%, with differences under 50% off and 85% right in sign). RPBE met it. Trends between faces are barely tested. No measured case had a halogen, a precursor or a large ligand, or was on Mo or a silicide. In all 26 whole reactions that were checked against tabulated enthalpies (of metal halides, carbonyls and RuO₄), all four methods put the way from the gaseous precursor to the film too far uphill, by a mean 1.6 to 1.9 eV a molecule (47% to 57% of the mean size). Their spread doesn't show this error, and how it's shared among the steps is unknown."], "members": [{"member": "CoAl(110)", "rev-vdW-DF2": 1.01, "r²SCAN+rVV10": 1.05, "optB88-vdW": 0.99, "RPBE": 1.22}, {"member": "IrAl(110)", "rev-vdW-DF2": 0.9, "r²SCAN+rVV10": 1.01, "optB88-vdW": 0.91, "RPBE": 1.08}, {"member": "NiAl(100)", "rev-vdW-DF2": 0.99, "r²SCAN+rVV10": 1.04, "optB88-vdW": 0.99, "RPBE": 1.26}, {"member": "NiAl(110)", "r²SCAN+rVV10": 0.91, "optB88-vdW": 0.81, "RPBE": 0.83}, {"member": "Ni₂Al₃(10-11)", "note": "On a rigid slab the saddle has no imaginary mode, so its lowest one is left out of the rates. ", "rev-vdW-DF2": 0.86, "r²SCAN+rVV10": 0.99, "optB88-vdW": 0.83, "RPBE": 0.75}, {"member": "RhAl(110)", "rev-vdW-DF2": 0.98, "r²SCAN+rVV10": 1.04, "RPBE": 0.9}]}]}